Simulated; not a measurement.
{"formula": "Sc3O", "space_group": "P6_3/mcm", "property": "surface energy and work function", "of": {"face": "(1 1 -2 1)", "termination": "half a plane of O, with Sc at 0.95 Å beneath it as cut"}, "method": {"name": "r²SCAN on a slab", "program": "dft", "known_error": "In our r²SCAN tests, work functions were 0.2 eV too low on average and up to 0.7 (37 faces of 16 crystals), and five elements' mean surface energies within 21% of measurement; compounds' are untested."}, "notes": ["The surface stress is rough: in our test on one face of a metal, it went from 0.8 to 1.9 N/m with the mesh and the thickness.", "The cut leaves half of one plane on each side, and a face that ends in a whole plane can have very different values.", "The cut breaks 35.7 Sc–Sc (3.09 to 3.37 Å) and 8.5 Sc–O (2.22 Å) bonds per nm², for the two new faces together.", "The slab is bare and stoichiometric. A learned potential (PET-OMat) chose its cut and starting positions, from which r²SCAN relaxed it. A reconstruction may have been missed, and no other thickness was tried."], "caution": "Some of these results are doubtful; see the notes after them.", "structure": {"cell": {"a": 5.641, "c": 5.319}, "sites": [["Sc", "6g", 0.3161, 0, 0.25], ["O", "2b", 0, 0, 0]], "relaxed_in": "r²SCAN", "starting_structure": "a calculated one from the Alexandria database", "slab": {"atoms": 80, "thickness_A": 12.5, "surface_cell": {"a": 7.75, "b": 15.51, "gamma": 101.9}}}, "values": {"surface_energy_J_per_m2": 1.33, "work_function_eV": 3.46, "tensile_surface_stress_averaged_over_directions_N_per_m": 0.3, "outer_atoms_move_out_from_slab_middle_A": {"O": -1.66}}, "ground_state": {"method": "r²SCAN", "program": "dft", "energy_above_hull_meV_per_atom": 32, "magnetic_order": "none"}, "notes_on_the_results": {"notes": ["Relaxing forms new Sc–O bonds of 2.26 Å in place of severed ones.", "It moves O atoms by up to 1.7 Å, so the values are of a face that has rearranged, and may no longer end as it was cut.", "Another cut of this face gives 1.31 J/m², as the mean of its two sides."]}, "run_times": {"this_property": ["The learned potential PET-OMat, first guess at the structure, which DFT may not use (8 atoms): 8 s on 4 vCPUs (AMD EPYC).", "The learned potential PET-OMat, screening and relaxations of candidate slabs, 3 runs (at most 112 atoms): from 29 s (1 face) to 2.4 min (13 faces) on 16 vCPUs (Intel Xeon), summing to 3.6 min.", "r²SCAN relaxation in a fixed cell, 6 runs (cell with vacuum): from 21 s (24 atoms, 49 k-points, 5 steps) to 3.1 min (80 atoms, 15 k-points, 6 steps) on 16 vCPUs, summing to 7.0 min.", "r²SCAN single point, 8 runs: from 22 s (24 atoms, 110 k-points, cell with vacuum) to 4.7 min (80 atoms, 28 k-points, cell with vacuum) on 16 vCPUs, summing to 10 min.", "r²SCAN single point, 3 runs (8 atoms): from 14 s (1,300 k-points) to 44 s (1,540 k-points) on 4 vCPUs (AMD EPYC), summing to 96 s.", "Together these used 5.7 vCPU-hours.", "These runs were for 6 cuts of its faces together."]}}